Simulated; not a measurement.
{"formula": "C8H6ClF3N2O4", "space_group": "P-1", "property": "refractive index and optical absorption", "method": {"name": "r²SCAN+rVV10 by independent particles, moved to HSE06's gap, without excitons, local fields, phonons or spin–orbit coupling", "program": "dft", "known_error": "In our tests on three crystals of molecules or rare-gas atoms the refractive index was 6 to 9% too high, partly because their relaxed cells are denser than the measured ones."}, "notes": ["Local fields, which are strong in a molecule or a molecular ion, would lower the index most along its bonds, and can halve the birefringence, though they hardly changed a carbonate's.", "The onsets rest on HSE06's gap, which is too narrow in such crystals, and leave out excitons, which lower a real edge and so take back much of that error, or reverse it. In our two tests, that gap lay 0.3 and 0.4 eV above the measured edge of absorption.", "Coordinates of k are in the reciprocal axes of the conventional cell.", "The remaining notes are on the crystal's structure and ground state.", "In a crystal of molecules, the gap in r²SCAN+rVV10 was typically 35 to 45% narrower than by G₀W₀ in our tests."], "values": {"refractive_index_at_long_wavelengths": 1.69, "electronic_permittivity": 2.87, "refractive_index_at_589_nm": 1.74, "refractive_index_at_589_nm_by_polarisation": {"nearly perpendicular to the bc plane": 1.51, "at 53° from b": 1.77, "at 25° from c": 1.9}, "birefringence_at_long_wavelengths": 0.339, "birefringence_at_589_nm": 0.396, "abbe_number": 22, "onset_of_direct_absorption_at_1_per_μm_eV": 4.25, "onset_above_band_gap_eV": 0.0, "onset_of_direct_absorption_at_10_per_μm_eV": 4.28, "direct_absorption_at_589_nm_per_μm": 0, "efficiency_of_an_ideal_solar_cell_0.5_μm_thick_by_direct_absorption_percent": 0.0}, "structure": {"cell": {"a": 7.201, "b": 8.843, "c": 9.148, "alpha": 62.73, "beta": 81.31, "gamma": 77.79}, "sites": [["C", "2i", 0.2194, 0.3004, 0.4492], ["C", "2i", 0.2373, 0.2097, 0.3424], ["C", "2i", 0.2325, 0.1742, 0.9706], ["C", "2i", 0.2427, 0.1617, 0.1264], ["C", "2i", 0.2505, 0.0199, 0.9617], ["C", "2i", 0.2676, 0.002, 0.2665], ["C", "2i", 0.2791, 0.8599, 0.1013], ["C", "2i", 0.2882, 0.847, 0.2566], ["H", "2i", 0.2058, 0.4169, 0.106], ["H", "2i", 0.2109, 0.2975, 0.8631], ["H", "2i", 0.2426, 0.0207, 0.8443], ["H", "2i", 0.2817, 0.952, 0.5201], ["H", "2i", 0.2937, 0.7436, 0.0862], ["H", "2i", 0.3075, 0.7243, 0.3645], ["O", "2i", 0.1656, 0.623, 0.9363], ["O", "2i", 0.1874, 0.6522, 0.6637], ["O", "2i", 0.3445, 0.823, 0.7255], ["O", "2i", 0.4565, 0.5226, 0.8253], ["N", "2i", 0.226, 0.2864, 0.1805], ["N", "2i", 0.262, 0.0391, 0.3989], ["Cl", "2i", 0.2897, 0.6527, 0.7877], ["F", "2i", 0.0919, 0.2388, 0.5759], ["F", "2i", 0.1649, 0.469, 0.3628], ["F", "2i", 0.3849, 0.2747, 0.5147]], "relaxed_in": "r²SCAN+rVV10", "starting_structure": "a measured one from the Crystallography Open Database"}, "ground_state": {"method": "r²SCAN+rVV10", "program": "dft", "energy_above_hull_meV_per_atom": 521, "magnetic_order": "none"}, "notes_on_the_results": {"notes": ["Every transition is moved up by 0.76 eV, which makes the least direct gap 4.25 eV, as in HSE06. That is also its band gap.", "The transition across r²SCAN+rVV10's least direct gap, at the zone-boundary point k = (0, 0, 0.5), is weak: its Kane energy 2|p|²/m is 0.75 eV, as a mean over polarisations. The first transition at that point whose mean Kane energy is 1 eV or more lies 0.51 eV higher. But absorption is strong just above that gap, so the transition across the least direct gap doesn't describe the edge.", "Some polarisation reaches 1 per μm at 4.25 eV, and at 4.78 eV all of them do, a spread of 0.53 eV. The first polarisation lies nearly perpendicular to the ab plane and the last at 39° from a, 59° apart.", "Up to 11 eV, the mean ε₂, smoothed by 0.1 eV, has 5 peaks, of which the lowest in energy and the most prominent are 4.2 at 4.8 eV, 4.7 at 6.4 eV, 0.56 at 7.3 eV and 2.1 at 9.6 eV.", "The remaining notes are on the crystal's structure and ground state.", "Its volume ends 9% smaller than in the measured structure from which it began. The calculation leaves out thermal and zero-point expansion."]}, "run_times": {"this_property": ["HSE06 single point with band energies (48 atoms, 12 k-points, bands at 6 k-points): 31 s on 16 vCPUs (Intel Xeon).", "r²SCAN+rVV10 single point with independent-particle optics (48 atoms, 36 k-points, 220 bands, k·p interpolation between the k-points): 55 s on 16 vCPUs (Intel Xeon).", "r²SCAN+rVV10 single point with independent-particle optics (48 atoms, 36 k-points, 1 k-point for the optics, 69 empty bands): 23 s on 16 vCPUs (AMD EPYC).", "Together these used 29 vCPU-minutes."]}}